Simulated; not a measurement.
{"fragment": "NH2", "formula": "H2N", "covered_by": "F*, 8 in the cell, or 7.2 a nm²", "face": "Mo(321)", "about": "Part of a network of reactions for the thermal atomic layer deposition of Mo on itself. The slab was cut from the crystal at rev-vdW-DF2's lattice (a = 3.149 Å), and is 8.2 Å thick, with its lowest 45% of atoms held. It has narrow (110) terraces, between close-packed steps. In rev-vdW-DF2's tests of this slab with Cl, CO and an adatom, a finer k-mesh than the energies' moved an energy of adsorption by up to 0.02 eV (0.9%), a wider cell (where the site was the same) by 0.010 eV (0.5%), and more held layers by 0.007 eV (0.4%), where the percentages are of those energies' mean size.", "method": "Plane-wave PAW DFT in our DFT code. rev-vdW-DF2 made the structures and vibrations, from starts that learned potentials proposed, and r²SCAN+rVV10, optB88-vdW and RPBE are single points on those structures. optB88-vdW is close kin to rev-vdW-DF2, so their agreement shows little. RPBE has no dispersion, so it binds large fragments too weakly, to the slab and to each other. A star marks what is adsorbed. Energies are electronic, with no zero-point energy unless they say so. PET-MAD ran with D3 dispersion. The slab is Mo66, with its lowest 30 atoms held, in a cell of 1.11 nm² by 22.5 Å, with a dipole correction. Its k-mesh is 2×2 shifted for structures and 3×3 for energies, which are extrapolated from a Gaussian smearing of 0.2 eV. Each energy had a search for lower electronic states. rev-vdW-DF2's also tested for a magnet, and the other methods have spin only where it found one. In a bond or a structure the slab's atoms are marked (s) and the layer's (l), and z is from the slab's highest atom under the layer alone. Atoms count as bonded within 1.22 times the sum of their covalent radii plus 0.1 Å, and hollows of different stacking aren't told apart. Wavenumbers are with the slab held still, so by the reduced mass the stretch of a bond to one of its atoms is too low, by up to about half where that atom is much the lighter. The layer is held still too, so the stretch of a heavy atom's bond to one of its light atoms can be several times too low. The layer's copies are spectators, and whatever the equation names is added to them. Every structure has that same count, which stay whole on the slab but are arranged anew, and its energy is taken against the layer alone, as its own search arranged it, which needn't be the lowest way. What is added can squeeze the spectators into the rest of a small cell, which can cost more than on a wide face at this coverage. Only a metal atom that is added, bare or in a complex, may bond to spectators, and not if one of its ligands is their like. Any other bond to one counts as another species, and so as another step. Whether such a layer would form, or last at a process's temperature, isn't tested here.", "the_layer_alone_in_rev-vdW-DF2": {"copies_by_their_bonds": {"F to 2 Mo": 6, "F to 3 Mo": 2}}, "known_errors": ["Against 9 binding energies of H, O and small molecules on Ru, Rh and Ir, derived from measurements, the mean absolute error was 0.33 eV (29% of the mean size) in rev-vdW-DF2, 0.49 (43%) in r²SCAN+rVV10, 0.33 (29%) in optB88-vdW and 0.29 (25%) in RPBE. In rev-vdW-DF2, all of them were too strong. RPBE's error is mostly that of NH₃ and two alkanes, which it binds too weakly or not at all. In rev-vdW-DF2, 7 differences between them of over 0.2 eV (0.61 on average) were 25% off, and 100% had the right sign. So rev-vdW-DF2 missed our pass mark (0.2 eV and 25%, with differences under 50% off and 85% right in sign). Trends between faces are barely tested. No measured case had a halogen, a precursor or a large ligand, or was on Mo or a compound.", "That check is of clean faces. Among spectators only two values were checked, water's binding among O on Ru and CO's barrier to burning among O on Rh (with 0.44 of a layer, against the measured 0.5), and the mean absolute error was 0.18 eV (20% of the mean size) in rev-vdW-DF2, 0.33 (37%) in r²SCAN+rVV10, 0.18 (21%) in optB88-vdW and 0.27 (30%) in RPBE. These are too few for a pass.", "A lower arrangement may exist. A fragment that is no step's reactant has seldom had such a start.", "Of 161 random states and tops on covered faces, a search twice as long from another seed found one lower by over 0.1 eV for 29 (18%), by 1.12 eV at most, and only a higher one for 25. It found one for 1 of the 2 that had none.", "In 14 random cases with no spin in the narrower cells, VASP's r²SCAN+rVV10 gave the saddles' heights over their two ends within 0.008 eV of this program's on average (1.0% of their mean size), and 0.04 eV at worst."], "search": "The learned potential PET-MAD relaxed 68 starts, and then 32 changes to the lowest. Another learned potential relaxed the lowest again. DFT relaxed 4 of the proposed structures.", "reaction": "NH3(g) → NH2* + 0.5 H2(g)", "its_energy_eV": {"covered": {"rev-vdW-DF2": -1.26, "r²SCAN+rVV10": -1.32, "optB88-vdW": -1.29, "RPBE": -0.67, "range": "0.65 eV, 57% of their mean size (0.06 eV without RPBE)", "signs": "agree"}, "clean": {"rev-vdW-DF2": -1.72, "r²SCAN+rVV10": -1.87, "optB88-vdW": -1.75, "RPBE": -1.31}}, "rise_from_the_clean_face_eV": {"rev-vdW-DF2": 0.46, "r²SCAN+rVV10": 0.54, "optB88-vdW": 0.45, "RPBE": 0.64, "range": "0.19 eV, 36% of their mean size (0.09 eV without RPBE)", "signs": "agree"}, "in_rev-vdW-DF2": {"bonded": "N to 2 Mo", "bonded_on_the_clean_face": "N to 2 Mo", "bonds_to_the_slab_Å": {"N1–Mo(s)": [2.18, 2.19]}, "own_bonds_Å": {"N1–H2": 1.03, "N1–H3": 1.03}, "bader_charge_e": -0.48, "bader_charges_e": {"N1": -1.21, "H2": 0.37, "H3": 0.37}, "work_function_eV": {"the_layer_alone": 5.6, "with_it": 5.35}, "wavenumbers_cm-1": "164 292 466 630 643 724 1518 3315 3384", "to_the_nearest_spectators_Å": ["H3–F(l) 2.59", "H2–F(l) 2.64", "H3–F(l) 3.20"], "structure_Å": "N1 0.00 0.00 0.75; H2 -0.61 -0.75 1.10; H3 0.36 0.50 1.57; Mo(s) -0.64 1.35 -0.85; Mo(s) 1.35 -0.60 -0.87; F(l) 1.51 2.82 1.54; F(l) -2.38 -2.65 1.52; F(l) 3.52 0.98 1.53"}, "run_times": ["a search for a fragment's layers with the learned potential PET-MAD (92 atoms): 2,393 s on 16 vCPUs (AMD EPYC).", "anneals by molecular dynamics, and relaxations with a learned potential, and not DFT (74 atoms): 126 s on one shared H100.", "relaxations with a learned potential, and not DFT, 2 runs (74 to 77 atoms): 1 to 2 s each on one shared H100.", "rev-vdW-DF2 relaxation of a slab in our DFT code, 8 runs (74 to 77 atoms): 52 to 157 s each on 16 vCPUs (AMD EPYC, Intel Xeon).", "rev-vdW-DF2 single point on a slab in our DFT code, with a search for lower electronic states, 4 runs (74 to 77 atoms): 25 to 785 s each on 16 vCPUs (AMD EPYC, Intel Xeon).", "a search for a fragment's poses with the learned potential PET-MAD (69 atoms): 84 s on 16 vCPUs (AMD EPYC).", "a search for a fragment's poses among spectators with the learned potential PET-MAD (77 atoms): 184 s on 16 vCPUs (Intel Xeon).", "r²SCAN+rVV10 single point on a slab in our DFT code, with a search for lower electronic states, 2 runs (74 to 77 atoms): 150 to 221 s each on 16 vCPUs (Intel Xeon).", "optB88-vdW single point on a slab in our DFT code, with a search for lower electronic states, 2 runs (74 to 77 atoms): 48 to 56 s each on 16 vCPUs (AMD EPYC, Intel Xeon).", "RPBE single point on a slab in our DFT code, with a search for lower electronic states, 2 runs (74 to 77 atoms): 30 to 36 s each on 16 vCPUs (AMD EPYC).", "rev-vdW-DF2 force constants of an adsorbate by finite differences in our DFT code (77 atoms): 338 s on 16 vCPUs (AMD EPYC)."]}